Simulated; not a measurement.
{"formula": "La2Ir4CuGa3", "space_group": "P-4m2", "property": "Bader charges", "method": {"name": "r²SCAN, with Bader's analysis of the density", "program": "our DFT code", "known_error": "In our tests on over 100 crystals, our DFT code's and VASP's mean charges of an element differed by 0.01 e in the median, and by about 0.3 e at most, in perchlorates, where our DFT code's match a calculation with all the electrons."}, "notes": ["Sites are numbered by element in the order of the structure's list, and are given only where an element's atoms differ by 0.05 e or more.", "A Bader charge is not an oxidation state: in a salt it's usually smaller, and in an alloy it also counts how the atoms share the space.", "Our own script averages the atoms' charges, and gives any maximum of the density on a bond between two like atoms of a non-metal or metalloid to those atoms.", "Electrons between the atoms, as in an electride, count as an atom's unless the density has a maximum there.", "The values leave out spin–orbit coupling."], "structure": {"cell": {"a": 4.24, "c": 10.34}, "sites": [["La", "2g", 0, 0.5, 0.2484], ["Ir", "1a", 0, 0, 0], ["Ir", "1b", 0.5, 0.5, 0], ["Ir", "2g", 0, 0.5, 0.6346], ["Cu", "1c", 0.5, 0.5, 0.5], ["Ga", "1d", 0, 0, 0.5], ["Ga", "2g", 0, 0.5, 0.8749]], "relaxed_in": "r²SCAN", "starting_structure": "a calculated one from the Alexandria database"}, "values": {"mean_charges_e": {"La": 1.67, "Ir": -1.18, "Cu": 0.06, "Ga": 0.44}, "charges_of_unlike_sites_e": {"Ir1": -1.0, "Ir2": -0.99, "Ir3": -1.36}, "mean_basin_volumes_Å3": {"La": 20.4, "Ir": 23.1, "Cu": 13.4, "Ga": 13.2}}, "ground_state": {"method": "r²SCAN", "program": "our DFT code", "energy_above_hull_meV_per_atom": 43, "magnetic_order": "none"}, "run_times": {"this_property": ["Our DFT code, r²SCAN single point with Bader charges (10 atoms, 486 k-points): 43 s on 4 vCPUs (AMD EPYC)."]}}